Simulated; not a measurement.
{"formula": "Mn2GeO4", "space_group": "Pbam", "property": "surface energy and band edges", "of": {"face": "(1 0 1)", "termination": "O, with O at 0.36 Å beneath it as cut"}, "method": {"name": "r²SCAN+U (U = 1.7 eV on Mn) on a slab, with HSE06 for the band edges that are marked so", "program": "dft", "known_error": "Magnets with a gap are untested, and on ten faces of other crystals ionisation energies were on average 0.8 eV too low in r²SCAN and 0.4 eV off in HSE06, and up to 1.7 and 1.1 too low. No slab in those tests had a U."}, "notes": ["The slab was started in the crystal's magnetic order, and no other was tried at the face.", "The moments are sizes, for each element's outermost atoms, however deep those lie. Each is within a sphere whose radius is about 0.4 of its atom's shortest bond, so a change in that bond at the face changes the value by that alone.", "The cut isn't flat, but goes round some atoms.", "The cut breaks 14.2 Mn–O (2.19 to 2.20 Å) and 7.1 Ge–O (1.95 Å) bonds per nm², besides 3.6 Mn–O (2.77 Å) contacts, for the two new faces together.", "With a U, the d or f electrons at a face may have several states, and no other was sought.", "The slab is bare and stoichiometric. A learned potential (PET-OMat) chose its cut and starting positions, from which r²SCAN+U relaxed it, with its middle held. A reconstruction may have been missed.", "The remaining notes are on the crystal's structure and ground state.", "The measured crystal that matches it was made under high pressure, and may be only metastable at normal pressure.", "A real form can lie above another if it is made at high pressure or temperature. DFT can also misrank two forms, as r²SCAN puts rutile above anatase, and hcp Co above bcc.", "In our tests on oxides of divalent Mn or Ni, the gap in r²SCAN with a U was mostly too narrow, by up to 1.8 eV.", "r²SCAN+U can choose the wrong magnetic order, or give one to a crystal that really has none."], "caution": "Some of these results are doubtful; see the notes after them.", "structure": {"cell": {"a": 5.251, "b": 9.352, "c": 2.943}, "sites": [["Mn", "4g", 0.0609, 0.3235, 0], ["Ge", "2b", 0, 0, 0.5], ["O", "4g", 0.2302, 0.0431, 0], ["O", "4h", 0.1303, 0.8139, 0.5]], "relaxed_in": "r²SCAN+U (U = 1.7 eV on Mn)", "starting_structure": "a measured one from the Crystallography Open Database", "slab": {"atoms": 168, "thickness_A": 15.4, "surface_cell": {"a": 9.35, "b": 12.04, "gamma": 90.0}}}, "values": {"surface_energy_J_per_m2": 1.03, "ionisation_energy_eV": 4.71, "electron_affinity_eV": 3.21, "ionisation_energy_hse06_eV": 5.28, "electron_affinity_hse06_eV": 2.85, "gap_at_face_eV": 1.5, "tensile_surface_stress_averaged_over_directions_N_per_m": 1.5, "outer_atoms_move_out_from_slab_middle_A": {"O": -0.26}, "moment_within_spheres_of_topmost_atoms_μB": {"Mn": 3.99}, "their_moment_within_spheres_in_the_crystal_μB": {"Mn": 4.19}}, "ground_state": {"method": "r²SCAN+U", "program": "dft", "energy_above_hull_meV_per_atom": 17, "magnetic_order": "antiferromagnetic"}, "notes_on_the_results": {"notes": ["The surface stress isn't converged with thickness: a thinner slab gives 1.0 N/m.", "The remaining notes are on the crystal's structure and ground state.", "The crystal lies 17 meV per atom above another structure of this formula, a measured one (COD 9000261) in space group Imma.", "In rougher runs, whose k-points may differ, another magnetic order lies only 1.7 meV per Mn above the one that is given, and has a gap in r²SCAN+U that is about 0.7 eV wider."]}, "run_times": {"this_property": ["The learned potential PET-OMat, first guess at the structure, which DFT may not use (28 atoms): 11 s on 4 vCPUs (AMD EPYC).", "The learned potential PET-OMat, screening and relaxations of candidate slabs, 5 runs: from 9 s (at most 96 atoms) to 8.9 min (at most 200 atoms, 7 faces) on 16 vCPUs (AMD EPYC), summing to 17 min.", "r²SCAN+U relaxation in a fixed cell, 6 runs (spin-polarised, cell with vacuum): from 35 s (56 atoms, 12 k-points, 5 steps) to 7.0 min (224 atoms, 4 k-points, 5 steps) on 16 vCPUs (AMD EPYC), summing to 20 min.", "r²SCAN+U single point, 10 runs (spin-polarised): from 14 s (28 atoms, 60 k-points) to 3.9 min (224 atoms, 4 k-points, cell with vacuum) on 16 vCPUs (AMD EPYC), summing to 16 min.", "r²SCAN+U single point, 2 runs (28 atoms, spin-polarised): 23 s (48 k-points) and 30 s (40 k-points) on 4 vCPUs (AMD EPYC).", "r²SCAN+U single point with band energies, 3 runs (spin-polarised, cell with vacuum): from 3.4 min (84 atoms, 16 k-points, bands at 28 k-points) to 12 min (224 atoms, 4 k-points, bands at 14 k-points) on 16 vCPUs (AMD EPYC), summing to 25 min.", "r²SCAN+U single point with band energies (28 atoms, 24 k-points, bands at 1 k-point, spin-polarised): 19 s on 4 vCPUs (AMD EPYC).", "HSE06 single point with band energies (28 atoms, 24 k-points, bands at 1 k-point, spin-polarised): 46 s on 16 vCPUs (AMD EPYC).", "HSE06 single point, 3 runs (spin-polarised, cell with vacuum): from 2.9 min (56 atoms, 9 k-points) to 6.2 min (140 atoms, 2 k-points) on 16 vCPUs (AMD EPYC), summing to 14 min.", "Together these used 25 vCPU-hours.", "These runs were for 3 cuts of its faces together."]}}